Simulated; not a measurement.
{"formula": "MnO(SO4)", "space_group": "P-1", "property": "Bader charges", "method": {"name": "r²SCAN+U (U = 1.7 eV on Mn), with Bader's analysis of the density", "program": "our DFT code", "known_error": "In our tests on over 100 crystals, our DFT code's and VASP's mean charges of an element differed by 0.01 e in the median, and by about 0.3 e at most, in perchlorates, where our DFT code's match a calculation with all the electrons."}, "notes": ["Sites are numbered by element in the order of the structure's list, and are given only where an element's atoms differ by 0.05 e or more.", "A Bader charge is not an oxidation state: in a salt it's usually smaller, and in an alloy it also counts how the atoms share the space.", "Our own script averages the atoms' charges, and gives any maximum of the density on a bond between two like atoms of a non-metal or metalloid to those atoms.", "The remaining notes are on the crystal's structure and ground state.", "In our tests on oxides, the gap in r²SCAN with a U missed measured ones by 0.5 eV on average, and was about as often too wide as too narrow.", "r²SCAN+U can choose the wrong magnetic order, or give one to a crystal that really has none."], "values": {"mean_charges_e": {"Mn": 2.05, "S": 4.1, "O": -1.23}, "charges_of_unlike_sites_e": {"Mn1": 2.0, "Mn2": 2.1, "O1": -0.83, "O2": -1.28, "O3": -1.38, "O4": -1.36, "O5": -1.31}, "mean_basin_volumes_Å3": {"Mn": 7.1, "S": 3.4, "O": 14.1}}, "structure": {"cell": {"a": 5.01, "b": 5.39, "c": 6.753, "alpha": 106.34, "beta": 105, "gamma": 99.9}, "sites": [["Mn", "1a", 0, 0, 0], ["Mn", "1b", 0, 0, 0.5], ["S", "2i", 0.339, 0.6778, 0.2546], ["O", "2i", 0.0933, 0.9345, 0.7567], ["O", "2i", 0.1199, 0.6891, 0.3699], ["O", "2i", 0.2916, 0.4016, 0.1214], ["O", "2i", 0.3251, 0.8582, 0.127], ["O", "2i", 0.3739, 0.2321, 0.5716]], "relaxed_in": "r²SCAN+U (U = 1.7 eV on Mn)", "starting_structure": "a calculated one from the Materials Project"}, "ground_state": {"method": "r²SCAN+U", "program": "our DFT code", "energy_above_hull_meV_per_atom": 94, "magnetic_order": "antiferromagnetic"}, "run_times": {"this_property": ["Our DFT code, r²SCAN+U single point with Bader charges (28 atoms, 140 k-points, spin-polarised): 85 s on 16 vCPUs (Intel Xeon)."]}}